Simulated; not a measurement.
{"formula": "HfVSi", "space_group": "Pnma", "property": "optical response and colour of a metal", "method": {"name": "r²SCAN", "program": "dft", "known_error": "In our tests on 21 metals, its reflectance near 633 nm missed the measured one by 4 percentage points in the median, but by 19 to 28 in copper, TiN and AuAl₂, and in an earlier test by 38 in VN."}, "notes": ["The spectrum is that of independent particles, without local fields or spin–orbit coupling. The free electrons' damping isn't calculated, but taken as 0.1 eV. The transitions between bands are smeared by 0.1 eV, and their lifetimes, which would smooth peaks and dips, are left out.", "A reflectance is a flat surface's at normal incidence, and the colour is that of its mirror reflection in daylight. They and ε are means over polarisations. The film is free-standing and has that mean ε, and the sunlight is AM1.5G. The sphere is far smaller than the wavelength, and a value for a range is a mean over photon energy. The dip is the lowest clear local minimum from 390 to 750 nm, and its place is only rough.", "The lowest plasmon is taken as the first energy at which ε₁ rises through zero with an ε₂ under 2, or under 5 if that zero is sharp. The strongest peak of energy loss can lie far higher. Over 8 eV ε₁ often grazes zero, so the plasmon can be many eV wide, and another zero could have counted. Its energy hasn't been tested against measurement."], "caution": "The crystal's structure or ground state is in some doubt; see the notes after the results.", "structure": {"cell": {"a": 6.741, "b": 3.506, "c": 8.035}, "sites": [["Hf", "4c", 0.0474, 0.25, 0.1669], ["V", "4c", 0.1234, 0.25, 0.5572], ["Si", "4c", 0.2561, 0.25, 0.8628]], "relaxed_in": "r²SCAN", "starting_structure": "a calculated one from the Alexandria database"}, "values": {"unscreened_plasma_energy_of_free_electrons_eV": 3.2, "least_unscreened_plasma_energy_over_polarisations_eV": 2.52, "polarisation_of_plasmon_and_onset": "along b", "lowest_plasmon_eV": 19.28, "interband_onset_eV": null, "reflectance_percent": {"450 nm": 47, "550 nm": 50, "633 nm": 53, "650 nm": 53}, "permittivity_at_633_nm": {"ε1": 2.8, "ε2": 21}, "dip_in_reflectance": {"wavelength_nm": 440, "reflectance_percent": 46}, "interband_ε2": {"0.5 eV": 59, "0.75 eV": 36, "1 eV": 30, "1.25 eV": 28, "1.5 eV": 25, "2 eV": 21, "3 eV": 17, "5 eV": 8.5}, "colour_CIELAB": {"L*": 76, "a*": 1, "b*": 3, "C*": 4}, "sunlight_absorbed_by_an_opaque_piece_percent": 46, "daylight_through_a_10_nm_film_percent": 24, "width_of_hyperbolic_range_eV": 0.0, "absorption_of_a_small_sphere_in_water_um2_per_um3": {"400 to 700 nm": 13, "700 to 1350 nm": 5.0}, "mean_interband_ε2_from_800_to_2500_nm": 33}, "ground_state": {"method": "r²SCAN", "program": "dft", "energy_above_hull_meV_per_atom": 22, "magnetic_order": "none"}, "notes_on_the_results": {"notes": ["The free electrons' plasma energy is 3.20 eV (2.5 along a, 3.8 along b and 3.2 along c). The plasmon is given for light polarised along b, where the crystal conducts best. That polarisation's ε₁ first rises through zero at 0.80 eV, but with an ε₂ of 23 that is too damped to count as a plasmon. The lowest zero that is sharp, or has little loss, is the plasmon at 19.28 eV.", "For light polarised along b, the ε₂ of the transitions between bands is already over 1 at 0.3 eV, the lowest energy that is looked at, so no onset is given. A clear window, in which it stays under 1 just above the plasmon, is looked for only where the plasmon lies under 5 eV.", "The absorption of a small sphere of it in water has no strong, clear peak between 0.5 and 5 eV, but rises to 50 μm² per μm³ by 5 eV. The sphere's plasmon needs ε₁ near −3.5 and a small ε₂.", "From 4.24 eV to 5.95 eV, ε₁ is negative for one polarisation and positive for another, and that is the widest of several such stretches. But to count as hyperbolic it has to be larger in size than ε₂ in both, and no such range is 0.05 eV wide. Within that stretch it comes nearest at 4.96 eV, where ε is 0.30 + 8.2i along a, −1.6 + 9.5i along b and 2.8 + 7.9i along c.", "The remaining notes are on the crystal's structure and ground state.", "The crystal lies 22 meV per atom above another structure of this formula, one from the Materials Project in space group P4/nmm."]}, "run_times": {"this_property": ["r²SCAN single point with independent-particle optics (12 atoms, 320 k-points, 160-point k-mesh for the optics, 186 bands, k·p interpolation between the k-points): 2.9 min on 4 vCPUs (Intel Xeon)."]}}